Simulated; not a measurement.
{"formula": "Hf5Co2Ir", "space_group": "I4/mcm", "property": "Bader charges", "method": {"name": "r²SCAN, with Bader's analysis of the density", "program": "our DFT code", "known_error": "In our tests on over 100 crystals, our DFT code's and VASP's mean charges of an element differed by 0.01 e in the median, and by about 0.3 e at most, in perchlorates, where our DFT code's match a calculation with all the electrons."}, "notes": ["Sites are numbered by element in the order of the structure's list, and are given only where an element's atoms differ by 0.05 e or more.", "A Bader charge is not an oxidation state: in a salt it's usually smaller, and in an alloy it also counts how the atoms share the space.", "Our own script averages the atoms' charges, and gives any maximum of the density on a bond between two like atoms of a non-metal or metalloid to those atoms.", "Electrons between the atoms, as in an electride, count as an atom's unless the density has a maximum there.", "The values leave out spin–orbit coupling.", "The remaining notes are on the crystal's structure and ground state.", "r²SCAN puts the magnetic metals Cr, Fe and Co too low in energy beside many of their compounds, so one that has been made can seem unstable, most of all where that element is among its competing phases."], "values": {"mean_charges_e": {"Hf": 1.31, "Co": -1.76, "Ir": -3.04}, "charges_of_unlike_sites_e": {"Hf1": 1.14, "Hf2": 1.35}, "mean_basin_volumes_Å3": {"Hf": 15.3, "Co": 18.5, "Ir": 29.7}}, "structure": {"cell": {"a": 6.493, "c": 13.579}, "sites": [["Hf", "4c", 0, 0, 0], ["Hf", "16l", 0.1721, 0.6721, 0.1457], ["Co", "8h", 0.3697, 0.8697, 0], ["Ir", "4a", 0, 0, 0.25]], "relaxed_in": "r²SCAN", "starting_structure": "a calculated one from the Alexandria database"}, "ground_state": {"method": "r²SCAN", "program": "our DFT code", "energy_above_hull_meV_per_atom": 87, "magnetic_order": "none"}, "run_times": {"this_property": ["Our DFT code, r²SCAN single point with Bader charges (16 atoms, 392 k-points): 32 s on 16 vCPUs (Intel Xeon)."]}}